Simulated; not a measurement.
{"formula": "Ag2Ga4Al3", "space_group": "C2/m", "property": "plasma frequency and Fermi velocity", "method": {"name": "r²SCAN", "program": "The DFT code and BoltzTraP2 26.3.1", "known_error": "In our tests on 28 metals, its plasma frequencies missed the measured ones by 13% in the median and were mostly too high, most of all in the magnets Fe and FeSn, at 1.7 and 2.6 times the measured."}, "notes": ["BoltzTraP2 interpolated the bands from 8382 irreducible k-points. The sums over the Fermi surface are at 300 K, without spin–orbit coupling. The plasma frequency is Drude's, unscreened. All electrons are taken to have one mean free path λ, which isn't calculated. Correlations that make electrons heavier are left out."], "caution": "The crystal's structure or ground state is in some doubt; see the notes after the results.", "values": {"plasma_frequency_eV": 6.58, "rms_fermi_velocity_1e5_m_per_s": 9.99, "resistivity_times_mean_free_path_1e-16_ohm_m2": 12.2, "lowest_plasma_frequency_eV": 5.28, "highest_plasma_frequency_eV": 7.35, "resistivity_times_mean_free_path_along_best_axis_1e-16_ohm_m2": 10.6, "resistivity_times_mean_free_path_along_worst_axis_1e-16_ohm_m2": 16.9}, "structure": {"cell": {"a": 18.768, "b": 2.849, "c": 6.809, "beta": 118.08}, "sites": [["Ag", "4i", 0.3735, 0, 0.6863], ["Ga", "4i", 0.2035, 0, 0.692], ["Ga", "4i", 0.4633, 0, 0.2913], ["Al", "2a", 0, 0, 0], ["Al", "4i", 0.1635, 0, 0.0202]], "relaxed_in": "r²SCAN", "starting_structure": "a calculated one from the Alexandria database"}, "ground_state": {"method": "r²SCAN", "program": "dft", "energy_above_hull_meV_per_atom": 79, "magnetic_order": "none"}, "notes_on_the_results": {"notes": ["The plasma frequency is 7.35 eV at 2° from a, 6.94 along b and 5.28 at 2° from the normal to the ab plane, with a root mean square of 6.58. On their own k-mesh, these sums have 0.30 states per eV and atom at the Fermi level.", "The resistivity times λ is 10.6 × 10⁻¹⁶ Ω m² along b, 10.9 at 4° from a and 16.9 at 4° from the normal to the ab plane, with a harmonic mean of 12.2.", "The remaining notes are on the crystal's structure and ground state.", "The crystal's relaxation moved far from the starting structure."]}, "run_times": {"this_property": ["r²SCAN single point with band energies, 14 runs (9 atoms, 320 k-points): from 10 s (bands at 320 k-points) to 40 s (bands at 1,676 k-points) on 16 vCPUs, summing to 5.8 min.", "BoltzTraP2, band interpolation and Boltzmann transport, 4 runs (9 atoms, 5 bands): from 10 s (146 irreducible k-points) to 43 s (2,806 irreducible k-points) on 4 vCPUs (AMD EPYC), summing to 74 s.", "BoltzTraP2, band interpolation and Boltzmann transport (9 atoms, 5 bands, 8,382 irreducible k-points): 2.9 min on 32 vCPUs (AMD EPYC).", "Together these used 3.2 vCPU-hours."]}}